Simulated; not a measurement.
{"formula": "LuNiP", "space_group": "P6_3/mmc", "property": "Bader charges", "method": {"name": "r²SCAN, with Bader's analysis of the density", "program": "our DFT code", "known_error": "In our tests on over 100 crystals, our DFT code's and VASP's mean charges of an element differed by 0.01 e in the median, and by about 0.3 e at most, in perchlorates, where our DFT code's match a calculation with all the electrons."}, "notes": ["A Bader charge is not an oxidation state: in a salt it's usually smaller, and in an alloy it also counts how the atoms share the space.", "Our own script averages the atoms' charges, and gives any maximum of the density on a bond between two like atoms of a non-metal or metalloid to those atoms.", "Electrons between the atoms, as in an electride, count as an atom's unless the density has a maximum there."], "structure": {"cell": {"a": 3.828, "c": 15.004}, "sites": [["Lu", "2a", 0, 0, 0], ["Lu", "2b", 0, 0, 0.25], ["Ni", "4f", "1/3", "2/3", 0.1302], ["P", "4f", "1/3", "2/3", 0.6217]], "relaxed_in": "r²SCAN", "starting_structure": "a calculated one from the Materials Project"}, "values": {"mean_charges_e": {"Lu": 1.75, "Ni": -0.51, "P": -1.24}, "mean_basin_volumes_Å3": {"Lu": 13.6, "Ni": 14.4, "P": 19.6}}, "ground_state": {"method": "r²SCAN", "program": "our DFT code", "energy_above_hull_meV_per_atom": 0, "magnetic_order": "none"}, "run_times": {"this_property": ["Our DFT code, r²SCAN single point with Bader charges (12 atoms, 676 k-points): 45 s on 4 vCPUs (AMD EPYC)."]}}